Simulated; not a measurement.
{"formula": "Hf7B6CN2", "space_group": "Cmmm", "property": "plasma frequency and Fermi velocity", "method": {"name": "r²SCAN", "program": "The DFT code and BoltzTraP2 26.3.1", "known_error": "In our tests on 28 metals, its plasma frequencies missed the measured ones by 13% in the median and were mostly too high, most of all in the magnets Fe and FeSn, at 1.7 and 2.6 times the measured."}, "notes": ["BoltzTraP2 interpolated the bands from 690 irreducible k-points. The sums over the Fermi surface are at 300 K, without spin–orbit coupling. The plasma frequency is Drude's, unscreened. All electrons are taken to have one mean free path λ, which isn't calculated. Correlations that make electrons heavier are left out."], "structure": {"cell": {"a": 3.177, "b": 33.939, "c": 3.385}, "sites": [["Hf", "2a", 0, 0, 0], ["Hf", "4i", 0, 0.1302, 0], ["Hf", "4i", 0, 0.2903, 0], ["Hf", "4j", 0, 0.4348, 0.5], ["B", "4j", 0, 0.1828, 0.5], ["B", "4j", 0, 0.2365, 0.5], ["B", "4j", 0, 0.345, 0.5], ["C", "2c", 0.5, 0, 0.5], ["N", "4i", 0, 0.0663, 0]], "relaxed_in": "r²SCAN", "starting_structure": "a calculated one, made by putting other elements into a structure from the Materials Project or the Crystallography Open Database and relaxing it with the learned potential PET-OMat"}, "values": {"plasma_frequency_eV": 3.33, "rms_fermi_velocity_1e5_m_per_s": 4.36, "resistivity_times_mean_free_path_1e-16_ohm_m2": 21.5, "lowest_plasma_frequency_eV": 1.84, "highest_plasma_frequency_eV": 4.01, "resistivity_times_mean_free_path_along_best_axis_1e-16_ohm_m2": 15.7, "resistivity_times_mean_free_path_along_worst_axis_1e-16_ohm_m2": 65.2}, "ground_state": {"method": "r²SCAN", "program": "dft", "energy_above_hull_meV_per_atom": 47, "magnetic_order": "none"}, "notes_on_the_results": {"notes": ["The plasma frequency is 4.01 eV along a, 3.72 along c and 1.84 along b, with a root mean square of 3.33. On their own k-mesh, these sums have 0.25 states per eV and atom at the Fermi level.", "The resistivity times λ is 15.7 × 10⁻¹⁶ Ω m² along a, 16.5 along c and 65.2 along b, with a harmonic mean of 21.5."]}, "run_times": {"this_property": ["r²SCAN single point with band energies, 5 runs (16 atoms, 480 k-points): from 17 s (bands at 259 k-points) to 34 s (bands at 128 k-points) on 16 vCPUs, summing to 2.1 min.", "BoltzTraP2, band interpolation and Boltzmann transport, 3 runs (16 atoms): from 6 s (5 bands, 128 irreducible k-points) to 7 s (6 bands, 259 irreducible k-points) on 4 vCPUs (Intel Xeon), summing to 19 s.", "Together these used 35 vCPU-minutes."]}}